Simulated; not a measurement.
{"formula": "TmAu", "space_group": "Pm-3m", "property": "orbital make-up of the electronic states", "method": {"name": "r²SCAN, with Löwdin's projections of the states", "program": "our DFT code", "known_error": "In our tests on 61 crystals, our DFT code and VASP agreed within 0.05 eV on a centre and 1 point on a share nine times in ten, but another choice of orbitals often changes a share by 10 to 60% of itself, and typically moves a centre by 0.1 eV, or by 0.3 for an early metal's d and 0.7 for a metal's p."}, "notes": ["Our DFT code projects the states on free atoms' orbitals, made orthogonal by Löwdin's method, and our own script averages over energy, so counts and shares are approximate.", "A shell's centre is the mean energy of the middle 80% of its filled states, over all its element's atoms, and its marks are the means around their 10% and 90% points. Its count includes its share of the bonds, so a formally empty shell has one too.", "Energies are from the Fermi level, and states are counted down to −12 eV, or −17 for Tm 5d. A shell may have gaps between its marks, so its centre is a mean and needn't be a level. Weight in a distant band can pull a mark far out, and the centre too.", "Densities of states are of both spins, and are converged to about 5%, except beside narrow peaks and in dips. Those at the Fermi level are averaged over about 0.1 eV, so beside a steep edge they take in its tail.", "The rest of the states lies in shells that aren't named, such as most elements' outer s, or in no orbital, as between the atoms. Most metals' empty p shells aren't projected on, so their neighbours' counts and shares take in part of that weight.", "The d shell of Tm is wide enough to take in part of the neighbours' states, so its weight in the filled states and at the Fermi level can be too high.", "These states are calculated without spin–orbit coupling, which would split Au 5d.", "The remaining notes are on the crystal's structure and ground state.", "A real form can lie above another if it is made at high pressure or temperature. DFT can also misrank two forms, as r²SCAN puts rutile above anatase, and hcp Co above bcc.", "Tm is calculated as trivalent, with its 4f electrons held in the core, so their moment and levels are left out. Its PAW file is pslibrary's, regenerated with an added f projector that was set by agreement with VASP.", "The ground state's values with spin–orbit coupling are our DFT code's without it, plus the changes that VASP finds in r²SCAN, since our DFT code can't add it with our PAW files that hold 4f electrons in the core."], "structure": {"cell": {"a": 3.521}, "sites": [["Tm", "1a", 0, 0, 0], ["Au", "1b", 0.5, 0.5, 0.5]], "relaxed_in": "r²SCAN", "starting_structure": "a measured one from the Crystallography Open Database"}, "values": {"filled_shells": {"Tm 5d": {"electrons_per_atom": 2.2, "centre_eV": -2.88, "lower_mark_eV": -6.0, "upper_mark_eV": -0.4}, "Au 5d": {"electrons_per_atom": 9.5, "centre_eV": -5.21, "lower_mark_eV": -5.9, "upper_mark_eV": -4.2}}, "states_at_the_fermi_level_per_eV_per_atom": 0.46, "mean_states_per_eV_per_atom_in_ranges_from_the_fermi_level": {"−1.5 to 0 eV": 0.52, "−0.3 to 0 eV": 0.45, "0 to 0.3 eV": 0.47, "0 to 1.5 eV": 0.7}, "shares_at_the_fermi_level_percent": {"Tm 5d": 60, "Au 5d": 8, "the rest": 32}, "states_at_the_fermi_level_per_eV_per_atom_of_its_element": {"Tm 5d": 0.55, "Au 5d": 0.072}}, "ground_state": {"method": "r²SCAN", "program": "our DFT code", "energy_above_hull_meV_per_atom": 28, "magnetic_order_without_4f_moments": "none"}, "notes_on_the_results": {"notes": ["Within 1.5 eV of the Fermi level the density of states, per eV and atom and averaged over about 0.1 eV, is highest (1.54) at +1.00 eV. It stays above half of that from +0.68 to +1.18 eV. Within 1.5 eV of the Fermi level it is lowest (0.24) at +1.35 eV.", "The remaining notes are on the crystal's structure and ground state.", "The crystal lies 28 meV per atom above another structure of this formula, one from the Materials Project in space group Cmcm."]}, "run_times": {"this_property": ["Our DFT code, r²SCAN single point with density of states (2 atoms, 10×10×10 k-mesh, 19×19×19 k-mesh for the density of states): 7 s on 4 vCPUs (AMD EPYC)."]}}